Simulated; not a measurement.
{"formula": "Na3FeO3", "space_group": "P2_1/c", "property": "refractive index and optical absorption", "method": {"name": "r²SCAN+U by independent particles, moved to HSE06's gap, without excitons, local fields, phonons or spin–orbit coupling", "program": "dft", "known_error": "We have no test on magnets, and in our tests on 54 other crystals with direct gaps over 1.2 eV, it missed the refractive index measured below the gap by 3% on average."}, "notes": ["In a magnet one shift for all transitions is crude, and those within an ion's own shell, which colour many such crystals, are missing.", "The onsets share the error of HSE06's gap. In our tests on 44 magnetic insulators of 3d metals, HSE06 missed the measured gap, mostly an edge of absorption, by 0.7 eV on average, and was usually too wide.", "The remaining notes are on the crystal's structure and ground state.", "In our tests on oxides, the gap in r²SCAN with a U missed measured ones by 0.5 eV on average, and was about as often too wide as too narrow.", "r²SCAN+U can choose the wrong magnetic order, or give one to a crystal that really has none."], "structure": {"cell": {"a": 5.761, "b": 12.558, "c": 6.152, "beta": 121.88}, "sites": [["Na", "4e", 0.035, 0.0155, 0.2794], ["Na", "4e", 0.0559, 0.2209, 0.694], ["Na", "4e", 0.4292, 0.0955, 0.1413], ["Fe", "4e", 0.4166, 0.6642, 0.7427], ["O", "4e", 0.049, 0.6275, 0.5478], ["O", "4e", 0.3209, 0.0625, 0.6974], ["O", "4e", 0.4686, 0.7297, 0.0458]], "relaxed_in": "r²SCAN+U (U = 2.5 eV on Fe)", "starting_structure": "a measured one from the Crystallography Open Database"}, "values": {"refractive_index_at_long_wavelengths": 1.74, "electronic_permittivity": 3.03, "refractive_index_at_589_nm": 1.79, "refractive_index_at_589_nm_by_polarisation": {"along b": 1.77, "nearly perpendicular to the ab plane": 1.78, "at 8° from a": 1.83}, "birefringence_at_long_wavelengths": 0.05, "birefringence_at_589_nm": 0.054, "abbe_number": 19, "onset_of_direct_absorption_at_1_per_μm_eV": 3.9, "onset_above_band_gap_eV": 0.12, "onset_of_direct_absorption_at_10_per_μm_eV": 4.44, "direct_absorption_at_589_nm_per_μm": 0, "efficiency_of_an_ideal_solar_cell_0.5_μm_thick_by_direct_absorption_percent": 0.1}, "ground_state": {"method": "r²SCAN+U", "program": "dft", "energy_above_hull_meV_per_atom": 0, "magnetic_order": "antiferromagnetic"}, "notes_on_the_results": {"notes": ["Every transition is moved up by 0.98 eV, which makes the least direct gap 3.85 eV, as in HSE06. The band gap in HSE06 is 3.78 eV, and without phonons nothing is absorbed between the two.", "The transition across r²SCAN+U's least direct gap is weak: its Kane energy 2|p|²/m is 0.72 eV, as a mean over polarisations. That is summed over the 2 transitions within about 0.03 eV of the lowest. The first transition at that point whose mean Kane energy is 1 eV or more lies 1.62 eV higher.", "Some polarisation reaches 1 per μm at 3.88 eV, and at 4.28 eV all of them do, a spread of 0.41 eV. The first polarisation lies nearly perpendicular to the bc plane and the last at 9° from c, 85° apart.", "Up to 11 eV, the mean ε₂, smoothed, has peaks of 4.0 at 5.5 eV, 2.7 at 6.6 eV and 1.7 at 9.1 eV."]}, "run_times": {"this_property": ["HSE06 single point with band energies (56 atoms, 8 k-points, bands at 5 k-points, spin-polarised): 1.8 min on 32 vCPUs (AMD EPYC).", "r²SCAN+U single point with independent-particle optics, 2 runs (56 atoms, 48 k-points, spin-polarised): 2.5 min (1 k-point for the optics, 126 empty bands) and 78 min (203 empty bands) on 16 vCPUs (AMD EPYC).", "Together these used 22 vCPU-hours."]}}